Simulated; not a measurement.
{"formula": "ScI2Br", "space_group": "Immm", "property": "effective masses", "method": {"name": "r²SCAN+rVV10 without spin–orbit coupling or phonons, as the bare bands' conductivity masses, averaged over each edge's carriers at 300 K", "program": "The DFT code and BoltzTraP2 26.3.1", "known_error": "In our tests against HSE06 with spin–orbit coupling, r²SCAN's mean masses were 8% off for the electrons of 12 semiconductors and 13% off for the holes of nine, which were mostly too light."}, "notes": ["The layers lie in the ab plane.", "A carrier's mass is the harmonic mean over directions.", "The distance to the next band is the least at one k-point, among the states within 0.1 eV of the edge.", "Spin–orbit coupling on its heavy atoms can change the masses markedly.", "Coordinates of k are in the reciprocal axes of the conventional cell.", "The remaining notes are on the crystal's structure and ground state.", "The gap of a halide in r²SCAN+rVV10 is typically 25 to 35% too narrow, by our tests.", "With spin–orbit coupling a gap in r²SCAN+rVV10 is usually too narrow, so it needn't be nearer the real one than the gap without."], "caution": "Some of these results are doubtful; see the notes after them.", "values": {"electron_mass_mₑ": 0.95, "electron_masses_by_direction_mₑ": {"along a": 0.37, "along c": 3.5, "along b": 7.2}, "electron_mass_within_layers_mₑ": 0.7, "electron_density_of_states_mass_mₑ": 2.0, "effective_density_of_conduction_states_at_300_K_per_cm3": 7.1e+19, "conduction_bottom_at": "zone-boundary point k = (0, 0, 1)", "distance_to_the_next_conduction_band_eV": 0.35, "hole_mass_mₑ": 0.89, "hole_masses_by_direction_mₑ": {"along b": 0.66, "along c": 0.88, "along a": 1.4}, "hole_mass_within_layers_mₑ": 0.89, "hole_density_of_states_mass_mₑ": 1.4, "effective_density_of_valence_states_at_300_K_per_cm3": 4.2e+19, "valence_top_at": "near k = (0, 0.39, 0.99)", "distance_to_the_next_valence_band_eV": 0.61}, "structure": {"cell": {"a": 4.073, "b": 5.277, "c": 13.102}, "sites": [["Sc", "2a", 0, 0, 0], ["I", "4j", 0.5, 0, 0.1553], ["Br", "2d", 0.5, 0, 0.5]], "relaxed_in": "r²SCAN+rVV10", "starting_structure": "a calculated one from the Alexandria database"}, "ground_state": {"method": "r²SCAN+rVV10", "program": "dft", "energy_above_hull_meV_per_atom": 60, "magnetic_order": "none"}, "notes_on_the_results": {"notes": ["With spin–orbit coupling the valence top is at Γ, so the holes' masses may differ from these.", "The remaining notes are on the crystal's structure and ground state.", "The crystal's relaxation moved far from the starting structure.", "The crystal's relaxation began in space group C2/m with 4 atoms in the primitive cell, and ended within 0.03 Å of the higher symmetry of space group Immm."]}, "run_times": {"this_property": ["r²SCAN+rVV10 single point with band energies, 3 runs (4 atoms, 72 k-points): from 7 s (bands at 1 k-point) to 17 s (bands at 254 k-points) on 4 vCPUs (Intel Xeon), summing to 36 s.", "r²SCAN+rVV10 single point with band energies, 3 runs (4 atoms, 72 k-points): from 6 s to 9 s (both of those: bands at 320 k-points) on 16 vCPUs (Intel Xeon), summing to 22 s.", "BoltzTraP2, band interpolation and Boltzmann transport (4 atoms, 5 bands, 613 irreducible k-points): 8 s on 4 vCPUs (Intel Xeon).", "Together these used 8.8 vCPU-minutes."]}}